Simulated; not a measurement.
{"formula": "MgAgSb", "space_group": "P4/nmm", "property": "relaxed structure and formation energy", "method": {"name": "r²SCAN", "program": "dft", "known_error": "On compounds other than oxides and halides in our tests, it missed measured formation enthalpies by 0.06 eV per atom and volumes by 1.6% on average. Its competing phases and elements may have used one too. Put on one zero, their energies agreed within 0.13 meV per atom in nine of ten, but about one magnetic run in fifty ended in another state."}, "notes": ["A learned potential took the relaxation's first steps, and DFT finished it. No distortion of lower symmetry was looked for, except any that an order of spins or orbitals brings, so the crystal may be unstable against one.", "The values with spin–orbit coupling rest on a further run, with no atom moved. All the others leave it out.", "The hull is built from a list of measured and predicted phases of these elements, in the same method. Most of those were relaxed by a learned potential and then loosely by DFT, which in a few left the potential's cell as it was.", "In our tests the cohesive energies of 22 transition metals missed by 0.4 eV per atom on average, and a compound carries its elements' errors in proportion.", "The states at the Fermi level are averaged over about 0.1 eV.", "The formation energy is relative to hcp Mg, fcc Ag and rhombohedral Sb.", "A real form can lie above another if it is made at high pressure or temperature. DFT can also misrank two forms, as r²SCAN puts rutile above anatase, and hcp Co above bcc."], "values": {"formation_energy_eV_per_atom": -0.242, "energy_above_hull_meV_per_atom": 46, "cohesive_energy_eV_per_atom": 2.62, "band_gap_eV": 0.0, "states_at_fermi_level_per_eV_per_atom": 0.1, "unenhanced_sommerfeld_coefficient_mJ_per_K2_per_mol_of_atoms": 0.23, "density_g_per_cm3": 6.33, "volume_Å3_per_atom": 22.2, "magnetic_order": "none", "formation_energy_with_spin_orbit_eV_per_atom": -0.241, "band_gap_with_spin_orbit_eV": 0.0, "states_at_fermi_level_with_spin_orbit_per_eV_per_atom": 0.1, "dimensions_of_bonding": 3, "is_polar": false, "nearest_neighbours_Å": {"Mg–Sb": 2.88, "Ag–Sb": 2.92}, "neighbours": {"Mg": "5 Sb (1 at 2.88 and 4 at 3.11 Å) and 4 Ag at 3.04 Å", "Ag": "4 Sb at 2.92 Å, 4 Mg at 3.04 Å and 4 Ag at 3.11 Å", "Sb": "5 Mg (1 at 2.88 and 4 at 3.11 Å) and 4 Ag at 2.92 Å"}, "lowest_mixture_of_other_formulas": [{"formula": "Mg3Sb2", "space_group": "Ia-3", "share_of_atoms": 0.556, "formation_energy_eV_per_atom": -0.517, "structure_is_from": "the Materials Project"}, {"formula": "Ag", "share_of_atoms": 0.333}, {"formula": "Sb", "share_of_atoms": 0.111}], "energy_above_that_mixture_meV_per_atom": 46}, "measured": ["Measured on MgAgSb (I-4c2): band gap 0.16 eV (estimate from experiment).", "Measured on MgAgSb (I-4c2): volume 22.27 Å³/atom (diffraction)."], "structure": {"origin_choice": 2, "cell": {"a": 4.395, "c": 6.895}, "sites": [["Mg", "2c", 0.25, 0.25, 0.3042], ["Ag", "2a", 0.75, 0.25, 0], ["Sb", "2c", 0.25, 0.25, 0.7214]], "relaxed_in": "r²SCAN", "before_relaxation": {"source": "a calculated one from the Materials Project", "space_group": "P4/nmm", "origin_choice": 2, "cell": {"a": 4.459, "c": 6.632}, "sites": [["Mg", "2c", 0.25, 0.25, 0.2948], ["Ag", "2a", 0.75, 0.25, 0], ["Sb", "2c", 0.25, 0.25, 0.7238]]}}, "notes_on_the_results": {"notes": ["Another structure of this formula, one from the Materials Project in space group F-43m, lies 26 meV per atom below the crystal. That structure has a formation energy of −0.268 eV per atom and 23.0 Å³ per atom, and is listed with 3 atoms in its primitive cell. On its own mesh of k-points, that structure's gap is zero in r²SCAN. The Materials Project or the COD lists a sample in that space group.", "The Mg₃Sb₂ in the mixture lies 21 meV per atom below its usual form, which is in space group P-3m1 (COD 1539534).", "Another structure of this formula, a measured one (COD 1543081) in space group I-4c2, lies 23 meV per atom below the crystal.", "The relaxed crystal is itself among the listed phases, one from the Materials Project, and the Materials Project or the COD lists a sample in its space group.", "No lower state came from starting with parallel spins.", "It has no gap, as the valence and conduction bands overlap, by at least 0.68 eV.", "With spin–orbit coupling it has no gap, as the valence and conduction bands overlap by at least 0.65 eV. Without it there is none, as they overlap by at least 0.68 eV. The two overlaps come from different k-points, so a change in them needn't all be the coupling's."]}, "run_times": {"relaxation_and_ground_state": ["r²SCAN single point, 5 runs (6 atoms): from 7 s (64 k-points, spin-polarised) to 11 s (640 k-points) on 4 vCPUs (AMD EPYC), summing to 43 s.", "r²SCAN relaxation (6 atoms, 294 k-points, 5 steps): 11 s on 4 vCPUs (AMD EPYC).", "r²SCAN single point with band energies, 2 runs (6 atoms, 384 k-points): 8 s (bands at 15 k-points) and 14 s (bands at 160 k-points) on 4 vCPUs (AMD EPYC).", "r²SCAN single point with band energies (6 atoms, 384 k-points, bands at 513 k-points): 9 s on 16 vCPUs (AMD EPYC).", "r²SCAN single point with density of states (6 atoms, 245 k-points, 1,960-point k-mesh for the density of states): 10 s on 4 vCPUs (AMD EPYC).", "r²SCAN+SOC single point with density of states (6 atoms, 245 k-points, 1,960-point k-mesh for the density of states): 14 s on 16 vCPUs (AMD EPYC).", "r²SCAN+SOC single point with band energies (6 atoms, 245 k-points, bands at 12 k-points): 16 s on 4 vCPUs (AMD EPYC).", "Together these used 13 vCPU-minutes."]}}